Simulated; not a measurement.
{"property": "adsorption energy", "adsorbate": "acetone", "adsorbate_name": "acetone", "adsorbate_formula": "C3H6O", "surface": "Ru(0001), with a quarter layer of O in hcp hollows (2×2)", "series": ["Adsorption of aldehydes and ketones on Ru(0001), with a quarter layer of O in hcp hollows (2×2), changing the groups on the carbonyl", "Adsorption of acetone on metals with adsorbed O, changing the metal, with its usual cover of O", "Adsorption of acetone on the metals, nitrides and oxides that meet in selective deposition, changing the surface", "Adsorption of acetone on Ru(0001), changing how the surface is ended"], "definition": "The energy of the slab with one adsorbate, less those of the relaxed clean slab and the free adsorbate, so that a negative one means binding. It has no zero-point, thermal or spin–orbit term.", "method": "Plane-wave PAW DFT, with a dipole correction and Gaussian smearing of 0.2 eV, extrapolated to none. r²SCAN+rVV10 relaxed the slabs at a cutoff of 570 eV with a shifted 2×2 mesh, and their energies are single points with a shifted 3×3 mesh. rev-vdW-DF2 and vdW-DF2 each relaxed the lowest structure and its references again, with no search of its own (so a looser form may be lower in it) and with the slab scaled to its own lattice, at 510 eV (570 for vdW-DF2). The free adsorbate is in a box, at Γ with 0.01 eV of smearing, relaxed from a conformer that the learned potential OrbMol chose. The DFT code's cutoffs are the middle of a smooth edge, and its single points have its search for lower electronic states. The slab's runs have no spin.", "slab": "The slab was cut from the bulk crystal, with 4 atomic layers. The lowest 2 are held at the bulk's places. Its cell has 64 Ru and 4 O, and one adsorbate on one side, which is 0.99 per nm².", "search": "The learned potential PET-MAD with D3 and another learned potential proposed poses from 240 starts and 48 further moves. DFT took a few steps in 10 trials, and went on to relax 4. The search was for the whole molecule, and didn't look for its reactions, whose products may lie much lower. Starts were put in contact, so a barrier may lie between the gas and a structure here.", "known_errors": "This sort of face wasn't checked against measurements. On others r²SCAN+rVV10 mostly bound small adsorbates too strongly, with mean errors of 23% for atoms, radicals and CO on bare metals, 31% for other molecules there and 41% on bare conducting compounds. Against the RPA on its own structures, on Cu, Ru, Mo and TiN, r²SCAN+rVV10 bound molecules more strongly by 0.42 eV on average (44%, in 38 cases), and atoms and radicals by 0.45 eV (12%, in 17). rev-vdW-DF2 did so by 21% and 13%. In 70 random cases, two searches that were at least as thorough as this one differed by over 0.05 eV in five (by up to 1.2 eV, or about 50%), and in a sixth only one of them found a minimum with the molecule whole. So a lower structure is missed in a few per cent or more. In 25 cases, 1.3 to 2 times the area moved the energy by 0.02 eV on average (1%), and 0.19 at most. On ten metallic faces two more held layers moved CO's and O's energies by 0.06 eV on average (2%), and by 0.13 at most.", "adsorption_energy_eV": {"r²SCAN+rVV10": -1.26, "rev-vdW-DF2": -1.08, "vdW-DF2": -0.87}, "agreement": "The 3 functionals agree on the sign. They span 0.39 eV, or 31% of r²SCAN+rVV10's value.", "log10_of_the_desorption_rate_per_s": {"about": "Only an estimate, which takes the binding energy for the barrier. Its prefactor of 1e16 per second is assumed, and could be off by two or three powers of ten. Each 0.1 eV of error in the energy is about another, and r²SCAN+rVV10 mostly binds too strongly, so the true rate is probably higher, and may lie outside the range. A reaction may come first.", "150 °C": {"r²SCAN+rVV10": 1, "range_over_the_functionals": [1, 6]}, "300 °C": {"r²SCAN+rVV10": 5, "range_over_the_functionals": [5, 8]}}, "in_r²SCAN+rVV10": {"geometry": {"about": "A bond here is a distance within 0.4 Å of the sum of two covalent radii, or 0.3 Å with H.", "binding": "Its O is bonded to 1 Ru of the surface.", "bonds_to_the_surface": {"adsorbate O (which had bonds to 1 C) to surface Ru": {"ang": [2.11], "bond_index_ICOBI": [0.27]}}, "height_of_its_lowest_O_over_the_outermost_O_ang": 0.91, "its_most_changed_bonds_free_and_adsorbed_ang": {"C–O": [[1.21, 1.233]], "C–C": [[1.509, 1.488], [1.509, 1.491]]}, "largest_move_in_the_slab_but_for_H_ang": {"Ru": 0.05}, "shortest_distance_to_its_periodic_images_ang": 7.03}, "parts_of_the_energy_eV": {"straining_the_slab": 0.04, "straining_the_adsorbate": 0.08, "joining_the_two_in_those_shapes": -1.38}, "rVV10's_term_within_the_whole_eV": -0.37, "bader_charges_e": {"net_on_the_adsorbate's_atoms": 0.03, "at_its_closest_bonds_before_and_after": {"adsorbate O (which had bonds to 1 C)": [-1.19, -1.2], "surface Ru": [-0.01, 0.18]}}, "dipole_of_the_free_adsorbate_debye": 3.07, "work_function_clean_and_covered_eV": [5.29, 3.85], "d_band_centre_of_the_clean_site_from_the_fermi_level_eV": {"Ru": -1.64}, "other_relaxed_structures": [{"binding": "1 of its C is bonded to 1 Ru of the surface; its O is bonded to 2 Ru of the surface.", "closest_bonds": ["adsorbate C (which had bonds to 2 C and 1 O) to surface Ru (which had 1 O among its neighbours), 2.15 Å", "adsorbate O (which had bonds to 1 C) to surface Ru (which had 1 O among its neighbours), 2.12 Å"], "energy_from_the_same_zero_eV": -1.12}], "structure": {"about": "In Å, from the slab's nearest atom, with z along the outward normal.", "cell_ang": [[10.788, 0.0, 0.0], [-5.394, 9.343, 0.0], [0.0, 0.0, 28.0]], "adsorbate": ["C -1.44 0.93 3.41", "C -0.24 0.07 3.21", "C 0.45 -0.50 4.40", "O 0.21 -0.18 2.09", "H -1.71 1.02 4.46", "H -1.24 1.92 2.99", "H -2.28 0.52 2.84", "H 0.74 0.30 5.08", "H 1.32 -1.08 4.10", "H -0.26 -1.14 4.95"], "nearest_atoms_of_the_slab": ["Ru 0.00 0.00 0.00", "O 0.02 3.10 1.19", "O -2.67 -1.56 1.19", "Ru -2.70 0.08 0.04", "Ru -1.42 2.30 0.03", "O 2.71 -1.57 1.17", "Ru 1.29 -2.40 0.04", "Ru 2.72 0.08 0.04", "Ru -1.26 -2.40 0.04", "Ru 1.45 2.29 0.04", "Ru -3.95 2.28 0.05"]}}, "as_the_other_functionals_relaxed_it": {"rev-vdW-DF2": {"lattice_longer_by_percent": 0.5, "bond_from_its_O_to_Ru_ang": 2.11}, "vdW-DF2": {"lattice_longer_by_percent": 3.6, "bond_from_its_O_to_Ru_ang": 2.21}}, "orbital_levels_from_the_vacuum_eV": {"about": "An empty level within 1.2 eV of the vacuum is left out.", "r²SCAN+rVV10": {"free_adsorbate": {"highest_filled": -5.9, "lowest_empty": -1.28}}}, "runs_below": "They are those on the slab with its adsorbate, and any that ran out of memory. The references' had like inputs, and are left out with their warnings. The first steps were stopped after six on purpose, which the DFT code can call a failure.", "run_times": ["relaxations with a learned potential, and not DFT (78 atoms): 32 s on one shared H100.", "search for poses with the learned potential PET-MAD-S 1.6.0 and D3 (78 atoms): 1,122 s on 16 vCPUs (AMD EPYC).", "r²SCAN+rVV10 first steps from several poses in the DFT code, 3 runs (78 atoms): 439 to 756 s each on 8 vCPUs (AMD EPYC).", "r²SCAN+rVV10 relaxation, 4 runs (78 atoms): 75 to 541 s each on 8 vCPUs (AMD EPYC).", "r²SCAN+rVV10 single point, 2 runs (78 atoms): 585 to 664 s each on 8 vCPUs (AMD EPYC, Intel Xeon).", "rev-vdW-DF2 relaxation (78 atoms): 383 s on 8 vCPUs (AMD EPYC).", "rev-vdW-DF2 single point (78 atoms): 93 s on 8 vCPUs (AMD EPYC).", "vdW-DF2 relaxation (78 atoms): 292 s on 8 vCPUs (AMD EPYC).", "vdW-DF2 single point (78 atoms): 105 s on 8 vCPUs (AMD EPYC)."]}